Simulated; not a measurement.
{"property": "segregation of a dopant, solute or vacancy to a planar fault", "host": "Pt", "host_structure": "fcc", "fault": "coherent twin boundary on (1 1 1)", "guest": "Sb on a site of Pt", "series": ["Guests on sites of Pt at the coherent twin boundary on (1 1 1) in fcc Pt"], "definition": "A segregation energy is that of the cell with the guest at a site, less that with it at the reference, 9.1 Å from the fault's middle. A negative one means that the fault binds the guest.", "method": "r²SCAN, with plane waves and PAW, in a fixed periodic cell of 192 sites, in which the faults lie 18 Å apart and the guest 9.7 Å from its images. The learned potential PET-MAD, which knows no charge, relaxed 15 starts, with the guest or its neighbours pushed off each site. r²SCAN relaxed every atom, from each ideal site, keeping each start's symmetry. The plane waves faded out smoothly about a cutoff of 570 eV, with Gaussian smearing of 0.2 eV, and energies are taken to zero width. It was relaxed on 4×4×1 k-points, and its energy is on 7×7×2. The DFT code's search for lower electronic states ran on each final structure, on the coarser mesh, and included magnetic ones. PBEsol and RPBE repeated the main sites as single points on r²SCAN's structures, at 330 and 330 eV. The structures were scaled by 0.994 for PBEsol and 1.013 for RPBE, which brings the pure host to that functional's own volume. There is no spin–orbit coupling, and no vibration or temperature. Neighbours are listed out to 3.40 Å, or to 1.22 times the nearest one's distance if that is more.", "known_errors": "No segregation energy has been checked directly. The changes that they imply in an intrinsic fault's energy missed their check against four measured alloys of Cu and Ag, with 5 to 10% of solute: all fell, as measured, but the median error was 75% (8 mJ/m²), and the three of Cu fell too far. Wider or longer cells, or denser k-meshes, moved the energies of ten substitutional solutes in nonmagnetic elemental metals by 0.005 eV (5%) on average, and at most by 0.02. Larger cells weren't tried in compounds. A search with three times the starts and no symmetry changed one of 13 cases drawn at random, none of them an interstitial, by over 0.01 eV. That was Ni in TiN, by 0.06, which can leave its site in several directions. A metal's expansion is an estimate, corrected by the finer mesh's stress and a guessed stiffness, and can differ by 0.05 Å from its relaxed structure's.", "segregation_energy_on_the_site_nearest_the_fault's_middle_eV": {"r2SCAN": -0.089, "PBEsol": -0.094, "RPBE": -0.09}, "agreement": "The methods agree on the sign. They span 0.005, or 5% of their mean size.", "sites": [{"height_ang": 0.0, "segregation_energy_eV": {"r2SCAN": -0.089, "PBEsol": -0.094, "RPBE": -0.09}, "r2SCAN": {"without_the_guest": {"stacking": "hexagonal", "neighbours_ang": "6 Pt at 2.787, 6 Pt at 2.808", "bader_charge_e": -0.01}, "neighbours_ang": "6 Pt at 2.801, 6 Pt at 2.814", "move_off_the_site_ang": 0.0, "bader_charge_e": 1.11, "segregation_on_the_coarser_mesh_eV": -0.077}}, {"height_ang": -2.3, "segregation_energy_eV": {"r2SCAN": -0.068, "PBEsol": -0.077, "RPBE": -0.071}, "r2SCAN": {"without_the_guest": {"stacking": "cubic", "neighbours_ang": "9 Pt at 2.786, 3 Pt at 2.808", "bader_charge_e": 0.0}, "neighbours_ang": "6 Pt at 2.795, 3 Pt at 2.806, 3 Pt at 2.826", "move_off_the_site_ang": 0.04, "bader_charge_e": 1.12, "segregation_on_the_coarser_mesh_eV": -0.058}}, {"height_ang": -4.57, "segregation_energy_eV": {"r2SCAN": 0.003}, "r2SCAN": {"without_the_guest": {"stacking": "cubic", "neighbours_ang": "12 Pt at 2.786", "bader_charge_e": 0.0}, "neighbours_ang": "9 Pt at 2.794, 3 Pt at 2.805", "move_off_the_site_ang": 0.01, "bader_charge_e": 1.14, "segregation_on_the_coarser_mesh_eV": -0.003}}, {"height_ang": -6.85, "segregation_energy_eV": {"r2SCAN": 0.003}, "r2SCAN": {"without_the_guest": {"stacking": "cubic", "neighbours_ang": "12 Pt at 2.787", "bader_charge_e": 0.0}, "neighbours_ang": "6 Pt at 2.795, 6 Pt at 2.800", "move_off_the_site_ang": 0.0, "bader_charge_e": 1.14, "segregation_on_the_coarser_mesh_eV": 0.002}}, {"height_ang": -9.12, "role": "the reference", "stands_at_eV": 0.0, "r2SCAN": {"without_the_guest": {"stacking": "cubic", "neighbours_ang": "12 Pt at 2.787", "bader_charge_e": 0.0}, "neighbours_ang": "6 Pt at 2.795, 6 Pt at 2.801", "move_off_the_site_ang": 0.0, "bader_charge_e": 1.13}}], "change_in_the_fault's_energy_for_each_percent_of_those_sites_mJ_per_m2": {"about": "It's an estimate for dilute guests spread at random, with no segregation. One part sums the energies on the 5 atomic planes of Pt nearest the fault, and is uncertain by about 0.6, from the reference alone. The other is from the fault's own stress, as each per cent changes the lattice by +0.094%, taken as alike along all axes.", "r2SCAN": -3.4, "its_parts": {"from_the_sites": -5.2, "from_the_lattice": 1.9}}, "relaxation_volume_at_the_reference_from_the_cell's_pressure_r2SCAN_ang3": 4.3, "clean_fault_r2SCAN": {"energy_mJ_per_m2": 163, "expansion_along_the_normal_ang": 0.04, "volume_for_each_site_ang3": 15.34}, "perfect_crystal_r2SCAN": {"space_group": "Fm-3m (225)", "unstrained_cell_to_which_the_indices_refer": {"a_ang": 3.942, "b_ang": 3.942, "c_ang": 3.942, "alpha": 90.0, "beta": 90.0, "gamma": 90.0}, "bulk_modulus_at_fixed_shape_and_sites_GPa": 271}, "structures_r2SCAN": {"about": "The atoms are those nearest the guest, in Å from it, with z along the fault's normal.", "cell_ang": [[8.361, -4.827, 0.0], [0.0, 9.655, 0.0], [0.0, 0.0, 36.49]], "at_a_height_of_0.0_ang": ["Sb 0.000 0.000 0.000", "Pt 1.395 2.428 0.000", "Pt 2.800 -0.006 0.000", "Pt -1.405 -2.422 0.000", "Pt 1.405 -2.422 0.000", "Pt -2.800 -0.006 0.000", "Pt -1.395 2.428 0.000", "Pt -1.399 0.808 -2.304", "Pt -1.399 0.808 2.304", "Pt 0.000 -1.616 -2.304", "Pt 0.000 -1.616 2.304", "Pt 1.399 0.808 -2.304", "Pt 1.399 0.808 2.304", "Pt -2.796 -1.614 -2.310", "Pt -2.796 -1.614 2.310", "Pt 2.796 -1.614 -2.310", "Pt 2.796 -1.614 2.310", "Pt 0.000 3.229 -2.310", "Pt 0.000 3.229 2.310", "Pt 4.172 2.409 0.000", "Pt 0.000 -4.817 0.000", "Pt -4.172 2.409 0.000", "Pt 4.180 0.803 -2.311", "Pt 4.180 0.803 2.311", "Pt -2.785 3.219 -2.311", "Pt -2.785 3.219 2.311", "Pt -1.395 -4.022 -2.311", "Pt -1.395 -4.022 2.311", "Pt 1.395 -4.022 -2.311", "Pt 1.395 -4.022 2.311"], "at_the_reference": ["Sb 0.000 0.000 0.000", "Pt 1.397 2.420 0.000", "Pt 2.795 0.000 0.000", "Pt -1.397 -2.420 0.000", "Pt 1.397 -2.420 0.000", "Pt -2.795 0.000 0.000", "Pt -1.397 2.420 0.000", "Pt 1.398 0.807 -2.289", "Pt -1.398 -0.807 2.289", "Pt 1.398 -0.807 2.289", "Pt 0.000 -1.615 -2.289", "Pt 0.000 1.615 2.289", "Pt -1.398 0.807 -2.289", "Pt 2.798 1.615 2.287", "Pt -2.798 -1.615 -2.287", "Pt 0.000 -3.231 2.287", "Pt 2.798 -1.615 -2.287", "Pt -2.798 1.615 2.287", "Pt 0.000 3.231 -2.287", "Pt 0.000 -4.827 0.000", "Pt 4.181 -2.414 0.000", "Pt -4.179 -0.801 2.283", "Pt 2.783 3.219 -2.283", "Pt -2.783 -3.219 2.283", "Pt 4.179 0.801 -2.283", "Pt -1.396 -4.020 -2.283", "Pt 2.783 -3.219 2.283", "Pt 1.396 -4.020 -2.283", "Pt 4.179 -0.801 2.283", "Pt -4.179 0.801 -2.283"]}, "run_times": ["r²SCAN relaxation of the perfect crystal, in the DFT code (1 atoms): 16 s on 8 vCPUs (AMD EPYC).", "r²SCAN relaxation of a fault, with single points of it and of the perfect crystal, in the DFT code, in which at least one calculation stopped for want of memory (16 atoms): 1,510 s on 16 vCPUs (Intel Xeon).", "a search of a guest's sites and forms on the learned potential PET-MAD (192 atoms): 57 s on 16 vCPUs (Intel Xeon).", "r²SCAN runs of the wide cell without a guest, in the DFT code (192 atoms): 188 s on 16 vCPUs (Intel Xeon 6975P-C).", "r²SCAN runs of the wide cell without a guest, in the DFT code (192 atoms): 38 s on one H100.", "r²SCAN relaxation and single point of a guest at one site, in the DFT code, 5 runs (192 atoms): 2,068 to 3,356 s each on 32 vCPUs (AMD EPYC, AMD EPYC 9755).", "PBEsol search for the perfect crystal's volume, in the DFT code (1 atoms): 5 s on 8 vCPUs (AMD EPYC).", "PBEsol single points on r²SCAN's structures, in the DFT code, 3 runs (192 atoms): 669 to 1,118 s each on 16 vCPUs (AMD EPYC 9755, Intel Xeon).", "RPBE search for the perfect crystal's volume, in the DFT code (1 atoms): 5 s on 8 vCPUs (AMD EPYC).", "RPBE single points on r²SCAN's structures, in the DFT code, 3 runs (192 atoms): 760 to 1,085 s each on 16 vCPUs (AMD EPYC 9755)."]}